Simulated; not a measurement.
{"formula": "ZnGeO3", "space_group": "R3c", "property": "point defect", "of": {"defect": "Al on Zn's site"}, "method": {"name": "HSE06 supercell at one k-point, with the atoms held where r²SCAN left them after a search in PBEsol, and corrected for its size", "program": "VASP 6.6.1, with our DFT code for the band gap and the permittivities, and pydefect 0.10.1 for the correction"}, "notes": ["Charges from +1 to −1 were calculated, in a supercell of 80 atoms whose images lie 10.0 Å apart. There, at one mean-value k-point, away from Γ, VASP relaxed ten defect structures with PBEsol, and then, with r²SCAN, the best at each charge that the defect held. A relaxation stops, often at its first step in the second functional, once it is predicted to gain under 4 meV more in the first or 8 meV in the second, and that gain is counted. One that runs out of steps may have up to 50 meV left. The size correction (after Kumagai and Oba) uses a static permittivity of 14 to 26 by axis.", "Only the nearest neighbours are listed, so longer bonds may be left out.", "The remaining notes are on the crystal's structure and ground state.", "The gap of an oxide of Zn, Cd, In or tetravalent Sn in r²SCAN is often half the real one."], "caution": "Some of these results are doubtful; see the notes after them.", "values": {"host_band_gap_eV": 3.68, "stable_charges": [1, 0], "transition_levels": [{"charges": "+1/0", "above_valence_band_eV": 3.67, "below_conduction_band_eV": 0.01, "kind": "shallow donor"}]}, "structure": {"cell": {"a": 5.016, "c": 13.051}, "sites": [["Zn", "6a", 0, 0, 0], ["Ge", "6a", 0, 0, 0.2238], ["O", "18b", 0.0542, 0.345, 0.2967]], "relaxed_in": "r²SCAN", "starting_structure": "a calculated one from the Open Quantum Materials Database"}, "ground_state": {"method": "r²SCAN", "program": "our DFT code", "energy_above_hull_meV_per_atom": 81, "magnetic_order": "none"}, "notes_on_the_results": {"notes": ["VASP then ran HSE06 on two of the defect's structures and on the perfect cell, with the atoms held. Those are the states that were stable in r²SCAN or might become so, and the hybrid hasn't tested any other charge. The valence-band top is the perfect cell's highest level, moved by r²SCAN's step from its k-point to the true top, and the gap of 3.7 eV is HSE06's by our DFT code.", "As the Fermi level rises through the gap, the defect's charge goes from +1 to 0. (+1/0) is shallow: no deeper state of its electron was found, and a hydrogen-like model with a calculated band mass of 0.26 free-electron masses binds it by roughly 0.012 eV. No negative state was found to be stable in the gap.", "Counting from the valence-band top, the study from r²SCAN's energies, in the same gap, has (+1/0) shallow, about 0.012 eV from the conduction-band bottom by a hydrogen-like model.", "At a charge of +1, it has 6 O at 1.89 to 1.97 Å, where Zn had 6 O at 1.97 to 2.28 Å, and lies 0.3 Å off the site.", "In HSE06 some of the charge is in a band at a charge of 0, so that state is left out.", "At a charge of −1 the extra electrons spread widely from each of the search's usual starting structures that settled in PBEsol, whose conduction band lies too low. So four distorted starting structures were relaxed again at a k-point where that band lies 0.81 eV higher. None gave a settled structure with those electrons localised in the gap. A DX centre isn't ruled out.", "These further numbers aren't settled. A state at a charge of 0 isn't counted, since some of the charge is in a band. If it is counted, then by HSE06's own states, at +1 and 0, (+1/0) lies 0.61 eV inside the conduction band. The energy of so spread an electron depends on the cell. At its one k-point, the perfect crystal's lowest empty level lies 0.94 eV above the conduction-band bottom, and the electron gains up to 0.17 eV by exchange with itself.", "A shallow level's depth isn't the hybrid's own, since the model takes its mass and permittivity from the study in r²SCAN. HSE06 often makes so wide a gap too narrow, by a few tenths of an eV or, in the widest, by over 2 eV, so levels may lie further from one edge or both than is given, and one just inside the true gap may be missed.", "The remaining notes are on the crystal's structure and ground state.", "Another structure of this formula, one from the Materials Project in space group R-3, lies 65 meV per atom below the crystal."], "on_the_method": {"known_error": "Twenty donors' levels were 0.13 eV from measured ones on average, but the eight deeper than 0.1 eV were 0.3 off and the worst 1.2."}}, "run_times": {"this_property": ["Our DFT code, r²SCAN single point (10 atoms, 98 k-points): 5 s on 4 vCPUs (Intel Xeon 6975P-C).", "Our DFT code, HSE06 single point (10 atoms, 98 k-points): 15 s on 16 vCPUs (AMD EPYC).", "Our DFT code, r²SCAN single point with band energies (10 atoms, 6×6×6 k-mesh, bands at 4 k-points): 7 s on 4 vCPUs (AMD EPYC).", "Our DFT code, r²SCAN DFPT Γ-point phonons, permittivity and Born charges with their ground state (10 atoms, 162 k-points, further k-points of its own for the field's response): 2.2 min on 4 vCPUs (AMD EPYC 7R43).", "pydefect, finite-size charge corrections, 13 runs: 2 s each on 4 vCPUs, summing to 26 s.", "Its runs, timed or not, include those on the perfect crystal, and the semilocal search for the defect's structures."]}}